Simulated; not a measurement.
{"formula": "Co6Al5Ge", "space_group": "Cmmm", "property": "electric field gradients and quadrupole couplings", "method": {"name": "r²SCAN", "program": "dft", "known_error": "In our tests on 74 crystals, none a known magnet or with a U, 83 quadrupole couplings lay typically 10% from the measured ones, but small ones can be far off, and in four salts with nearly degenerate d orbitals Fe's Mössbauer splittings were mostly 1.6 to 3 times too large."}, "notes": ["The gradients are for atoms at rest. Vzz is the tensor's principal value of largest size. A coupling is the size of eQVzz/h, for the isotope's tabulated quadrupole moment Q (Stone, IAEA, INDC(NDS)-0833, 2021). A site's number counts its element's sites in the structure's order.", "The gradients are those of the magnetic state, whose order, uneven filling of the orbitals or slight distortion can give a site a gradient or an asymmetry that the structure's symmetry forbids. Where it makes a site's atoms differ, the largest is given. An NQR line leaves out the hyperfine field of that order, which would split it.", "The remaining notes are on the crystal's structure and ground state.", "r²SCAN puts the magnetic metals Cr, Fe and Co too low in energy beside many of their compounds, so one that has been made can seem unstable, most of all where that element is among its competing phases.", "r²SCAN can give a metal moments that are too large, or that the real one lacks, and can choose the wrong order."], "caution": "Some of these results are doubtful; see the notes after them.", "values": {"sites": {"Co1": {"Vzz_1e21_V_per_m2": -1.76, "asymmetry": 0.17, "isotope": "59Co", "quadrupole_coupling_size_MHz": 17.9, "highest_NQR_line_MHz": 3.82}, "Co2": {"Vzz_1e21_V_per_m2": -1.4, "asymmetry": 0.82, "isotope": "59Co", "quadrupole_coupling_size_MHz": 14.3, "highest_NQR_line_MHz": 2.83}, "Al1": {"Vzz_1e21_V_per_m2": 0.93, "asymmetry": 0.51, "Vzz_axis": "along c", "isotope": "27Al", "quadrupole_coupling_size_MHz": 3.28, "highest_NQR_line_MHz": 0.941}, "Al2": {"Vzz_1e21_V_per_m2": 0.22, "asymmetry": 0.31, "Vzz_axis": "at 70° to its shortest bond (to Co)", "isotope": "27Al", "quadrupole_coupling_size_MHz": 0.796, "highest_NQR_line_MHz": 0.234}, "Al3": {"Vzz_1e21_V_per_m2": -0.51, "asymmetry": 0.59, "Vzz_axis": "along c", "isotope": "27Al", "quadrupole_coupling_size_MHz": 1.82, "highest_NQR_line_MHz": 0.515}, "Ge": {"Vzz_1e21_V_per_m2": 0.54, "asymmetry": 0.54, "isotope": "73Ge", "quadrupole_coupling_size_MHz": 2.56, "highest_NQR_line_MHz": 0.416}}}, "structure": {"cell": {"a": 3.999, "b": 12, "c": 5.723}, "sites": [["Co", "4k", 0, 0, 0.2547], ["Co", "8n", 0, 0.3354, 0.2516], ["Al", "2b", 0.5, 0, 0], ["Al", "4i", 0, 0.1671, 0], ["Al", "4j", 0, 0.1699, 0.5], ["Ge", "2c", 0.5, 0, 0.5]], "relaxed_in": "r²SCAN", "starting_structure": "a calculated one from the Alexandria database"}, "ground_state": {"method": "r²SCAN", "program": "dft", "energy_above_hull_meV_per_atom": 9, "magnetic_order": "antiferromagnetic"}, "notes_on_the_results": {"notes": ["By Löwdin's projections, Al1's p orbital along the axis of Vzz holds 0.76 electrons, and the two across it 0.82 each on average; Al2's p orbital along the axis of Vzz holds 0.80 electrons, and the two across it 0.81 each on average; Al3's p orbital along the axis of Vzz holds 0.83 electrons, and the two across it 0.79 each on average. These counts move charge from anions to cations, so they compare only between sites with like neighbours, and to about 0.03 electron. In our tests an imbalance of under 0.2 electron followed the gradient poorly.", "At Co1, Co2 and Ge, a coarser mesh of k-points may change the gradient by up to a quarter, or by 0.04 × 10²¹ V/m² where it is small.", "Where the asymmetry is near 1, Vzz's sign and axis say little.", "The remaining notes are on the crystal's structure and ground state.", "In its magnetic order, a distortion strains the crystal by up to 1.3%, which is averaged out in the structure that is given."]}, "run_times": {"this_property": ["r²SCAN single point with electric field gradients, 2 runs (24 atoms, spin-polarised): 58 s (336 k-points) and 2.3 min (672 k-points) on 16 vCPUs (AMD EPYC).", "r²SCAN single point (24 atoms, 336 k-points, spin-polarised): 1.9 min on 16 vCPUs (AMD EPYC).", "Together these used 84 vCPU-minutes."]}}